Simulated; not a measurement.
{"formula": "V5O4(BO3)2", "space_group": "P2_12_12", "property": "orbital make-up of the electronic states", "method": {"name": "r²SCAN+U (U = 1 eV on V), with Löwdin's projections of the states", "program": "our DFT code", "known_error": "In our tests on eleven compounds of Cr to Ni, VASP's U, which acts on other orbitals than our DFT code's, gave the d states 1 to 9 points more of the valence edge, in one made the lowest empty state another band's, and moved the d states' centre up by up to 0.4 eV and the anion's p down by up to 0.6 in the five where those were compared, while another choice of orbitals often changes a share by 10 to 60% of itself."}, "notes": ["Our DFT code projects the states on free atoms' orbitals, made orthogonal by Löwdin's method, and our own script averages over energy, so counts and shares are approximate.", "A shell's centre is the mean energy of the middle 80% of its filled states, over all its element's atoms, and its marks are the means around their 10% and 90% points. Its count includes its share of the bonds, so a formally empty shell has one too.", "What a shell has below the lowest energy that is counted, as in the 2s bands of N, O and F, is left out, so its count can be short.", "Energies are from the valence-band top, and states are counted down to −12 eV. A shell may have gaps between its marks, so its centre is a mean and needn't be a level. Weight in a distant band can pull a mark far out, and the centre too.", "The U lowers the filled states of the shell that it acts on and raises the empty ones, so these figures depend on its size.", "The shares of the highest filled and the lowest empty state are means over any states that are degenerate with them. Those within 0.3 eV can differ, since a flatter band nearby can outweigh that state.", "The rest of the states lies in shells that aren't named, such as most elements' outer s, or in no orbital, as between the atoms. Most metals' empty p shells aren't projected on, so their neighbours' counts and shares take in part of that weight.", "The remaining notes are on the crystal's structure and ground state.", "In our tests on oxides, the gap in r²SCAN with a U missed measured ones by 0.5 eV on average, and was about as often too wide as too narrow.", "r²SCAN+U can choose the wrong magnetic order, or give one to a crystal that really has none.", "With a U, an order of the d orbitals can distort a crystal far more than it really does."], "caution": "The crystal's structure or ground state is in some doubt; see the notes after the results.", "values": {"filled_shells": {"V 3d": {"electrons_per_atom": 3.2, "centre_eV": -2.62, "lower_mark_eV": -6.7, "upper_mark_eV": -0.2}, "B 2p": {"electrons_per_atom": 1.0, "centre_eV": -7.91, "lower_mark_eV": -8.7, "upper_mark_eV": -5.8}, "O 2p": {"electrons_per_atom": 5.0, "centre_eV": -5.56, "lower_mark_eV": -8.7, "upper_mark_eV": -3.4}}, "shares_within_0.3_eV_of_the_valence_band_top_percent": {"V 3d": 90, "O 2p": 9, "the rest": 1}, "shares_within_0.3_eV_of_the_conduction_band_bottom_percent": {"V 3d": 87, "O 2p": 12, "the rest": 1}, "shares_of_the_highest_filled_state_percent": {"V 3d": 87, "O 2p": 12, "the rest": 1}, "shares_of_the_lowest_empty_state_percent": {"V 3d": 91, "O 2p": 7, "the rest": 1}}, "structure": {"cell": {"a": 9.298, "b": 12.236, "c": 3.042}, "sites": [["V", "2a", 0, 0, 0.0226], ["V", "4c", 0.0137, 0.2906, 0.0159], ["V", "4c", 0.2455, 0.6109, 0.5047], ["B", "4c", 0.2159, 0.8569, 0.514], ["O", "4c", 0.1092, 0.1482, 0.9817], ["O", "4c", 0.1215, 0.589, 0.0092], ["O", "4c", 0.1317, 0.7633, 0.5172], ["O", "4c", 0.1377, 0.3455, 0.4938], ["O", "4c", 0.1527, 0.9577, 0.5175]], "relaxed_in": "r²SCAN+U (U = 1 eV on V)", "starting_structure": "a calculated one from the Materials Project"}, "ground_state": {"method": "r²SCAN+U", "program": "our DFT code", "energy_above_hull_meV_per_atom": 39, "magnetic_order": "antiferromagnetic"}, "notes_on_the_results": {"notes": ["The remaining notes are on the crystal's structure and ground state.", "The crystal's relaxation began in space group Pbam with 34 atoms in the primitive cell, and didn't keep that symmetry.", "Against the structure on which the magnetic orders were first compared, the lowest one's relaxation shifts atoms by up to 0.08 Å.", "The electrons with a U may settle in several states, and this is the lowest that a search found in this cell."]}, "run_times": {"this_property": ["Our DFT code, r²SCAN+U single point with density of states (68 atoms, 60 k-points, 270-point k-mesh for the density of states, spin-polarised): 14 min on 16 vCPUs (AMD EPYC)."]}}